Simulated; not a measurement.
{"material": "amorphous Hf₁O₁.₂₂N₀.₅₂ on 4H-SiC", "family": "amorphous insulators on GaN and silicon carbide", "design": {"channel": "4H-SiC", "host": "Hf", "guest": "Hf", "share": 0.2, "nitrogen": 0.3}, "what": "one periodic stack of amorphous Hf₁O₁.₂₂N₀.₅₂ and 4H-SiC(0001), with two interfaces", "formula": "Hf36C120H24N22O51Si120", "method": "Quenched from the melt with the learned potential PET-MAD, and partly relaxed in r²SCAN with the channel's inner planes held. The barriers use this stack's line-up, HSE06 edges for the channel, and dielectric-dependent PBE0 edges for the vibrating glass. The channel is two mirrored halves, whose backs are capped with hydrogen and face each other across a gap.", "check_against_measurements": {"summary": "Barriers for holes were compared with 18 photoemission values from three groups, mostly of simple oxides on GaN. A change of insulator within one group's values was 0.63 eV off, against 1.03 eV for predicting no change, but among the metal oxides alone it was hardly better than predicting no change. Barriers for electrons failed the same check (1.6 eV off, no better than no change), and oxynitrides, the interface's own dipole and the other properties are unchecked.", "properties": {"barrier for holes": {"bar": "missed, with an error in a change of 0.63 eV, where 0.5 was allowed and predicting no change gives 1.03", "least_change_taken_as_resolved": "0.65 eV"}}, "failed": {"barrier for electrons": "an error in a change of 1.63 eV, against a bar of 0.50 and 1.60 for predicting no change"}}, "known_limit": "Against 12 measured cases on GaN and SiC, ten of this method's conduction edges were within about 0.8 eV, as often high as low. MgO's was about 3 eV too low, and that of an oxide of Al and Ti 1.5 eV too high. So a change in the barrier for electrons between insulators was no better than predicting none.", "caveats": ["By our own rule, a cell is partly crystallised if its cations' strongest Bragg peak is over half a perfect crystal's. Glassy ones have 0.15 to 0.4 of it, and some lie between.", "The hybrid's gaps of these glasses can miss those of real films by about 2 eV either way. Silica's is 9.9 eV against a measured 8.9 (Afanas'ev and Stesmans, 2000), and MgO's barriers on GaN are 2.3 eV for holes and 0.1 for electrons, against a measured 1.2 and 2.8 (Supardan and colleagues, 2019)."], "against_photoemission": "This very pair wasn't compared. In the check's HfO₂ on 4H-SiC, the insulator's conduction edge over the channel's valence edge is 0.23 eV above one group's measured value, and the barrier for holes is 0.57 eV above one group's measured value. Nitrogen moves the valence edge, and this design may miss by another amount.", "quench_ps": 13.8, "partly_crystallised": false, "strongest_bragg_peak_of_the_cations": 0.252, "barriers_ev": {"electrons": 0.091, "holes": 1.078}, "r2scan_gap_at_one_k_point_ev": 2.389, "largest_force_left_ev_angstrom": 0.083, "structure_from_learned_potential": {"lattice_angstrom": [[9.228, 5.328, 0.0], [-9.228, 5.328, 0.0], [0.0, 0.0, 44.002]], "sites_fractional": [["Si", 0.0018, 0.5068, 0.6232], ["Si", 0.1668, 0.8398, 0.6217], ["Si", 0.9962, 0.0049, 0.6245], ["Si", 0.1651, 0.3359, 0.6223], ["Si", 0.3334, 0.6708, 0.6209], ["Si", 0.3342, 0.172, 0.6219], ["Si", 0.5004, 0.5035, 0.6235], ["Si", 0.6659, 0.8396, 0.6227], ["Si", 0.4988, 0.0044, 0.6218], ["Si", 0.667, 0.3395, 0.621], ["Si", 0.8342, 0.671, 0.6229], ["Si", 0.8322, 0.1715, 0.6226], ["C", 0.1675, 0.6725, 0.6082], ["C", 0.3333, 0.0049, 0.608], ["C", 0.1654, 0.1688, 0.6088], ["C", 0.3334, 0.503, 0.6082], ["C", 0.5003, 0.8376, 0.608], ["C", 0.4997, 0.3376, 0.6079], ["C", 0.6668, 0.672, 0.609], ["C", 0.8316, 0.0044, 0.6088], ["C", 0.6662, 0.1707, 0.6083], ["C", 0.8345, 0.5051, 0.6081], ["C", 0.9992, 0.8385, 0.6088], ["C", 0.999, 0.337, 0.6086], ["Si", 0.1665, 0.6674, 0.5654], ["Si", 0.3332, 0.0008, 0.5652], ["Si", 0.1662, 0.1667, 0.5658], ["Si", 0.3335, 0.5003, 0.5655], ["Si", 0.5003, 0.8339, 0.5652], ["Si", 0.4997, 0.3342, 0.5653], ["Si", 0.6666, 0.6676, 0.5659], ["Si", 0.8332, 0.0006, 0.5657], ["Si", 0.6668, 0.1673, 0.5654], ["Si", 0.8337, 0.5011, 0.5655], ["Si", 0.9996, 0.8343, 0.5658], ["Si", 0.9996, 0.3338, 0.5657], ["C", 0.1667, 0.5, 0.5514], ["C", 0.3333, 0.8333, 0.5514], ["C", 0.1667, 1.0, 0.5514], ["C", 0.3333, 0.3333, 0.5514], ["C", 0.5, 0.6667, 0.5514], ["C", 0.5, 0.1667, 0.5514], ["C", 0.6667, 0.5, 0.5514], ["C", 0.8333, 0.8333, 0.5514], ["C", 0.6667, 1.0, 0.5514], ["C", 0.8333, 0.3333, 0.5514], ["C", 0.0, 0.6667, 0.5514], ["C", 0.0, 0.1667, 0.5514], ["Si", 0.1667, 0.5, 0.5084], ["Si", 0.3333, 0.8333, 0.5084], ["Si", 0.1667, 1.0, 0.5084], ["Si", 0.3333, 0.3333, 0.5084], ["Si", 0.5, 0.6667, 0.5084], ["Si", 0.5, 0.1667, 0.5084], ["Si", 0.6667, 0.5, 0.5084], ["Si", 0.8333, 0.8333, 0.5084], ["Si", 0.6667, 1.0, 0.5084], ["Si", 0.8333, 0.3333, 0.5084], ["Si", 0.0, 0.6667, 0.5084], ["Si", 0.0, 0.1667, 0.5084], ["C", 0.1667, 0.6667, 0.494], ["C", 0.3333, 0.0, 0.494], ["C", 0.1667, 0.1667, 0.494], ["C", 0.3333, 0.5, 0.494], ["C", 0.5, 0.8333, 0.494], ["C", 0.5, 0.3333, 0.494], ["C", 0.6667, 0.6667, 0.494], ["C", 0.8333, 0.0, 0.494], ["C", 0.6667, 0.1667, 0.494], ["C", 0.8333, 0.5, 0.494], ["C", 0.0, 0.8333, 0.494], ["C", 0.0, 0.3333, 0.494], ["Si", 0.1667, 0.6667, 0.4511], ["Si", 0.3333, 0.0, 0.4511], ["Si", 0.1667, 0.1667, 0.4511], ["Si", 0.3333, 0.5, 0.4511], ["Si", 0.5, 0.8333, 0.4511], ["Si", 0.5, 0.3333, 0.4511], ["Si", 0.6667, 0.6667, 0.4511], ["Si", 0.8333, 0.0, 0.4511], ["Si", 0.6667, 0.1667, 0.4511], ["Si", 0.8333, 0.5, 0.4511], ["Si", 0.0, 0.8333, 0.4511], ["Si", 0.0, 0.3333, 0.4511], ["C", 1.0, 0.5, 0.4369], ["C", 0.1667, 0.8333, 0.4369], ["C", 0.0, 0.0, 0.4369], ["C", 0.1667, 0.3333, 0.4369], ["C", 0.3333, 0.6667, 0.4369], ["C", 0.3333, 0.1667, 0.4369], ["C", 0.5, 0.5, 0.4369], ["C", 0.6667, 0.8333, 0.4369], ["C", 0.5, 1.0, 0.4369], ["C", 0.6667, 0.3333, 0.4369], ["C", 0.8333, 0.6667, 0.4369], ["C", 0.8333, 0.1667, 0.4369], ["Si", 1.0, 0.5, 0.3939], ["Si", 0.1667, 0.8333, 0.3939], ["Si", 0.0, 0.0, 0.3939], ["Si", 0.1667, 0.3333, 0.3939], ["Si", 0.3333, 0.6667, 0.3939], ["Si", 0.3333, 0.1667, 0.3939], ["Si", 0.5, 0.5, 0.3939], ["Si", 0.6667, 0.8333, 0.3939], ["Si", 0.5, 1.0, 0.3939], ["Si", 0.6667, 0.3333, 0.3939], ["Si", 0.8333, 0.6667, 0.3939], ["Si", 0.8333, 0.1667, 0.3939], ["C", 0.1667, 0.6667, 0.3796], ["C", 0.3333, 0.0, 0.3796], ["C", 0.1667, 0.1667, 0.3796], ["C", 0.3333, 0.5, 0.3796], ["C", 0.5, 0.8333, 0.3796], ["C", 0.5, 0.3333, 0.3796], ["C", 0.6667, 0.6667, 0.3796], ["C", 0.8333, 0.0, 0.3796], ["C", 0.6667, 0.1667, 0.3796], ["C", 0.8333, 0.5, 0.3796], ["C", 0.0, 0.8333, 0.3796], ["C", 0.0, 0.3333, 0.3796], ["H", 0.1667, 0.6667, 0.3553], ["H", 0.3333, 0.0, 0.3553], ["H", 0.1667, 0.1667, 0.3553], ["H", 0.3333, 0.5, 0.3553], ["H", 0.5, 0.8333, 0.3553], ["H", 0.5, 0.3333, 0.3553], ["H", 0.6667, 0.6667, 0.3553], ["H", 0.8333, 0.0, 0.3553], ["H", 0.6667, 0.1667, 0.3553], ["H", 0.8333, 0.5, 0.3553], ["H", 0.0, 0.8333, 0.3553], ["H", 0.0, 0.3333, 0.3553], ["Si", 0.9969, 0.4957, 0.9999], ["Si", 0.1635, 0.8308, 0.9996], ["Si", 0.9979, 0.9961, 0.0005], ["Si", 0.1673, 0.3287, 0.0006], ["Si", 0.329, 0.6643, 0.9988], ["Si", 0.3305, 0.163, 0.9996], ["Si", 0.498, 0.4992, 0.0004], ["Si", 0.6649, 0.8318, 0.9992], ["Si", 0.5004, 0.9988, 0.9978], ["Si", 0.6664, 0.3321, 0.9995], ["Si", 0.8332, 0.6646, 1.0], ["Si", 0.827, 0.1573, 0.0037], ["C", 0.1638, 0.6638, 0.014], ["C", 0.3329, 0.9976, 0.0128], ["C", 0.1657, 0.1629, 0.0143], ["C", 0.3318, 0.4988, 0.0138], ["C", 0.4976, 0.8314, 0.0132], ["C", 0.4984, 0.332, 0.0136], ["C", 0.6649, 0.6648, 0.0137], ["C", 0.8306, 0.9937, 0.0155], ["C", 0.6631, 0.1649, 0.0145], ["C", 0.8317, 0.4974, 0.0139], ["C", 0.999, 0.8308, 0.0147], ["C", 0.998, 0.3284, 0.0142], ["Si", 0.1663, 0.6664, 0.057], ["Si", 0.3334, 0.9994, 0.0566], ["Si", 0.1666, 0.1659, 0.0573], ["Si", 0.3333, 0.5002, 0.0571], ["Si", 0.4995, 0.8332, 0.0566], ["Si", 0.4998, 0.3333, 0.057], ["Si", 0.6663, 0.6665, 0.057], ["Si", 0.8326, 0.9982, 0.0578], ["Si", 0.6654, 0.1663, 0.0574], ["Si", 0.8331, 0.4997, 0.0571], ["Si", 1.0, 0.8328, 0.0573], ["Si", 1.0, 0.3329, 0.0574], ["C", 0.1667, 0.5, 0.0714], ["C", 0.3333, 0.8333, 0.0714], ["C", 0.1667, 1.0, 0.0714], ["C", 0.3333, 0.3333, 0.0714], ["C", 0.5, 0.6667, 0.0714], ["C", 0.5, 0.1667, 0.0714], ["C", 0.6667, 0.5, 0.0714], ["C", 0.8333, 0.8333, 0.0714], ["C", 0.6667, 1.0, 0.0714], ["C", 0.8333, 0.3333, 0.0714], ["C", 0.0, 0.6667, 0.0714], ["C", 0.0, 0.1667, 0.0714], ["Si", 0.1667, 0.5, 0.1144], ["Si", 0.3333, 0.8333, 0.1144], ["Si", 0.1667, 1.0, 0.1144], ["Si", 0.3333, 0.3333, 0.1144], ["Si", 0.5, 0.6667, 0.1144], ["Si", 0.5, 0.1667, 0.1144], ["Si", 0.6667, 0.5, 0.1144], ["Si", 0.8333, 0.8333, 0.1144], ["Si", 0.6667, 1.0, 0.1144], ["Si", 0.8333, 0.3333, 0.1144], ["Si", 0.0, 0.6667, 0.1144], ["Si", 0.0, 0.1667, 0.1144], ["C", 0.1667, 0.6667, 0.1288], ["C", 0.3333, 0.0, 0.1288], ["C", 0.1667, 0.1667, 0.1288], ["C", 0.3333, 0.5, 0.1288], ["C", 0.5, 0.8333, 0.1288], ["C", 0.5, 0.3333, 0.1288], ["C", 0.6667, 0.6667, 0.1288], ["C", 0.8333, 0.0, 0.1288], ["C", 0.6667, 0.1667, 0.1288], ["C", 0.8333, 0.5, 0.1288], ["C", 0.0, 0.8333, 0.1288], ["C", 0.0, 0.3333, 0.1288], ["Si", 0.1667, 0.6667, 0.1717], ["Si", 0.3333, 0.0, 0.1717], ["Si", 0.1667, 0.1667, 0.1717], ["Si", 0.3333, 0.5, 0.1717], ["Si", 0.5, 0.8333, 0.1717], ["Si", 0.5, 0.3333, 0.1717], ["Si", 0.6667, 0.6667, 0.1717], ["Si", 0.8333, 0.0, 0.1717], ["Si", 0.6667, 0.1667, 0.1717], ["Si", 0.8333, 0.5, 0.1717], ["Si", 0.0, 0.8333, 0.1717], ["Si", 0.0, 0.3333, 0.1717], ["C", 1.0, 0.5, 0.1858], ["C", 0.1667, 0.8333, 0.1858], ["C", 0.0, 0.0, 0.1858], ["C", 0.1667, 0.3333, 0.1858], ["C", 0.3333, 0.6667, 0.1858], ["C", 0.3333, 0.1667, 0.1858], ["C", 0.5, 0.5, 0.1858], ["C", 0.6667, 0.8333, 0.1858], ["C", 0.5, 1.0, 0.1858], ["C", 0.6667, 0.3333, 0.1858], ["C", 0.8333, 0.6667, 0.1858], ["C", 0.8333, 0.1667, 0.1858], ["Si", 1.0, 0.5, 0.2289], ["Si", 0.1667, 0.8333, 0.2289], ["Si", 0.0, 0.0, 0.2289], ["Si", 0.1667, 0.3333, 0.2289], ["Si", 0.3333, 0.6667, 0.2289], ["Si", 0.3333, 0.1667, 0.2289], ["Si", 0.5, 0.5, 0.2289], ["Si", 0.6667, 0.8333, 0.2289], ["Si", 0.5, 1.0, 0.2289], ["Si", 0.6667, 0.3333, 0.2289], ["Si", 0.8333, 0.6667, 0.2289], ["Si", 0.8333, 0.1667, 0.2289], ["C", 0.1667, 0.6667, 0.2432], ["C", 0.3333, 0.0, 0.2432], ["C", 0.1667, 0.1667, 0.2432], ["C", 0.3333, 0.5, 0.2432], ["C", 0.5, 0.8333, 0.2432], ["C", 0.5, 0.3333, 0.2432], ["C", 0.6667, 0.6667, 0.2432], ["C", 0.8333, 0.0, 0.2432], ["C", 0.6667, 0.1667, 0.2432], ["C", 0.8333, 0.5, 0.2432], ["C", 0.0, 0.8333, 0.2432], ["C", 0.0, 0.3333, 0.2432], ["H", 0.1667, 0.6667, 0.2675], ["H", 0.3333, 0.0, 0.2675], ["H", 0.1667, 0.1667, 0.2675], ["H", 0.3333, 0.5, 0.2675], ["H", 0.5, 0.8333, 0.2675], ["H", 0.5, 0.3333, 0.2675], ["H", 0.6667, 0.6667, 0.2675], ["H", 0.8333, 0.0, 0.2675], ["H", 0.6667, 0.1667, 0.2675], ["H", 0.8333, 0.5, 0.2675], ["H", 0.0, 0.8333, 0.2675], ["H", 0.0, 0.3333, 0.2675], ["O", 0.5175, 0.785, 0.8404], ["O", 0.1678, 0.1995, 0.8852], ["O", 0.7866, 0.8325, 0.8514], ["Hf", 0.9589, 0.8885, 0.7482], ["Hf", 0.486, 0.8566, 0.6891], ["Hf", 0.0874, 0.6883, 0.6937], ["N", 0.8091, 0.8903, 0.7906], ["N", 0.2074, 0.4878, 0.73], ["Hf", 0.6703, 0.0126, 0.9314], ["Hf", 0.6339, 0.204, 0.8142], ["Hf", 0.8388, 0.3532, 0.6871], ["O", 0.258, 0.3351, 0.8319], ["N", 0.3231, 0.6608, 0.9593], ["O", 0.1329, 0.0401, 0.7766], ["N", 0.6246, 0.9887, 0.7208], ["O", 0.8491, 0.0015, 0.9105], ["O", 0.9495, 0.5785, 0.8975], ["O", 0.1685, 0.3442, 0.6593], ["N", 0.0529, 0.8365, 0.7146], ["Hf", 0.5033, 0.3213, 0.6908], ["Hf", 0.3238, 0.1522, 0.8659], ["N", 0.9218, 0.1265, 0.8412], ["N", 0.0026, 0.5172, 0.6615], ["Hf", 0.6594, 0.88, 0.7586], ["Hf", 0.9715, 0.0143, 0.8739], ["Hf", 0.8606, 0.0519, 0.696], ["O", 0.494, 0.996, 0.6588], ["N", 0.6665, 0.834, 0.9593], ["O", 0.3007, 0.9133, 0.7738], ["O", 0.6583, 0.3326, 0.962], ["N", 0.9541, 0.6758, 0.8335], ["N", 0.7832, 0.8522, 0.722], ["Hf", 0.4566, 0.399, 0.8121], ["Hf", 0.987, 0.3056, 0.9454], ["Hf", 0.4931, 0.674, 0.9356], ["O", 0.8271, 0.1755, 0.6607], ["O", 0.4949, 0.6722, 0.7069], ["N", 0.6685, 0.0492, 0.7864], ["Hf", 0.3095, 0.5001, 0.686], ["Hf", 0.8837, 0.3831, 0.883], ["O", 0.5215, 0.008, 0.9607], ["O", 0.8195, 0.1407, 0.9661], ["O", 0.835, 0.6709, 0.9631], ["O", 0.1672, 0.8524, 0.6594], ["N", 0.0499, 0.2769, 0.7779], ["Hf", 0.1728, 0.2823, 0.7435], ["O", 0.3851, 0.5399, 0.8897], ["O", 0.3366, 0.1713, 0.962], ["O", 0.3196, 0.9847, 0.8829], ["Hf", 0.588, 0.69, 0.8715], ["N", 0.9969, 0.4848, 0.9607], ["N", 0.5362, 0.8394, 0.9025], ["O", 0.831, 0.6739, 0.6602], ["O", 0.4677, 0.2923, 0.8963], ["Hf", 0.351, 0.1227, 0.7623], ["O", 0.3397, 0.1716, 0.6598], ["Hf", 0.491, 0.5324, 0.7474], ["N", 0.4708, 0.6993, 0.7679], ["O", 0.2287, 0.7199, 0.8951], ["N", 0.8922, 0.2428, 0.7208], ["Hf", 0.0755, 0.1573, 0.8102], ["Hf", 0.1555, 0.6663, 0.9388], ["O", 0.4925, 0.4969, 0.9611], ["O", 0.5574, 0.2186, 0.7704], ["Hf", 0.4953, 0.3257, 0.94], ["O", 0.6622, 0.8483, 0.6615], ["O", 0.5919, 0.0533, 0.8469], ["O", 0.9398, 0.5199, 0.7194], ["Hf", 0.8533, 0.8278, 0.9361], ["Hf", 0.0088, 0.4284, 0.7528], ["O", 0.0649, 0.4571, 0.8503], ["O", 0.1614, 0.3196, 0.9633], ["O", 0.3432, 0.1263, 0.7176], ["O", 0.9463, 0.745, 0.7789], ["Hf", 0.0835, 0.7673, 0.8738], ["N", 0.1162, 0.6071, 0.7823], ["N", 0.4492, 0.2166, 0.8251], ["O", 0.0548, 0.0936, 0.7197], ["O", 0.8303, 0.3586, 0.7833], ["O", 0.6688, 0.6696, 0.9109], ["O", 0.3548, 0.3685, 0.7113], ["O", 0.6327, 0.5191, 0.717], ["Hf", 0.1998, 0.3965, 0.8722], ["O", 0.2921, 0.7751, 0.7127], ["O", 0.9949, 0.8599, 0.8997], ["N", 0.9898, 0.0143, 0.6631], ["O", 0.0614, 0.3843, 0.9042], ["Hf", 0.7196, 0.9686, 0.8257], ["O", 0.6268, 0.5504, 0.7831], ["Hf", 0.1552, 0.0148, 0.6876], ["Hf", 0.6963, 0.1744, 0.7458], ["Hf", 0.97, 0.5044, 0.8166], ["O", 0.6665, 0.3414, 0.6585], ["O", 0.9884, 0.9863, 0.9638], ["Hf", 0.6862, 0.6823, 0.6878], ["O", 0.6466, 0.2748, 0.7121], ["O", 0.7781, 0.222, 0.9122], ["O", 0.338, 0.6754, 0.6587], ["O", 0.1582, 0.8225, 0.9621], ["O", 0.7801, 0.3583, 0.8428], ["O", 0.2425, 0.803, 0.8379], ["N", 0.5025, 0.5011, 0.6625], ["Hf", 0.4179, 0.871, 0.8683], ["Hf", 0.1324, 0.8514, 0.8072], ["N", 0.3551, 0.3299, 0.7696], ["Hf", 0.7867, 0.7038, 0.812], ["Hf", 0.2985, 0.7231, 0.7583], ["N", 0.1162, 0.9936, 0.8396], ["O", 0.6009, 0.5582, 0.8403]]}, "structure_after_r2scan": {"lattice_angstrom": [[9.228, 5.328, 0.0], [-9.228, 5.328, 0.0], [0.0, 0.0, 44.002]], "sites_fractional": [["Si", 0.0024, 0.5054, 0.6231], ["Si", 0.1679, 0.8387, 0.6215], ["Si", 0.9985, 0.0038, 0.6244], ["Si", 0.1661, 0.3351, 0.6226], ["Si", 0.334, 0.6698, 0.6213], ["Si", 0.3357, 0.171, 0.6219], ["Si", 0.5021, 0.5022, 0.6237], ["Si", 0.6677, 0.8387, 0.6228], ["Si", 0.4999, 0.0032, 0.6223], ["Si", 0.6687, 0.3382, 0.6212], ["Si", 0.8357, 0.6697, 0.6227], ["Si", 0.8338, 0.1703, 0.6226], ["C", 0.1687, 0.6717, 0.6083], ["C", 0.3347, 0.004, 0.6081], ["C", 0.1671, 0.1687, 0.6089], ["C", 0.3344, 0.5024, 0.6086], ["C", 0.5013, 0.8365, 0.6084], ["C", 0.5013, 0.3365, 0.6081], ["C", 0.6681, 0.6712, 0.6092], ["C", 0.8331, 0.0036, 0.609], ["C", 0.6673, 0.1695, 0.6085], ["C", 0.8351, 0.5039, 0.608], ["C", 0.0006, 0.8374, 0.6087], ["C", 0.0002, 0.336, 0.6087], ["Si", 0.1667, 0.6673, 0.5654], ["Si", 0.3335, 0.0006, 0.5653], ["Si", 0.1664, 0.1666, 0.5659], ["Si", 0.3336, 0.5002, 0.5657], ["Si", 0.5004, 0.8337, 0.5654], ["Si", 0.5, 0.334, 0.5654], ["Si", 0.6667, 0.6674, 0.5659], ["Si", 0.8334, 0.0005, 0.5658], ["Si", 0.6668, 0.1669, 0.5655], ["Si", 0.8338, 0.5008, 0.5655], ["Si", 0.9999, 0.8341, 0.5658], ["Si", 0.9998, 0.3336, 0.5658], ["C", 0.1667, 0.5, 0.5514], ["C", 0.3333, 0.8333, 0.5514], ["C", 0.1667, 1.0, 0.5514], ["C", 0.3333, 0.3333, 0.5514], ["C", 0.5, 0.6667, 0.5514], ["C", 0.5, 0.1667, 0.5514], ["C", 0.6667, 0.5, 0.5514], ["C", 0.8333, 0.8333, 0.5514], ["C", 0.6667, 1.0, 0.5514], ["C", 0.8333, 0.3333, 0.5514], ["C", 0.0, 0.6667, 0.5514], ["C", 0.0, 0.1667, 0.5514], ["Si", 0.1667, 0.5, 0.5084], ["Si", 0.3333, 0.8333, 0.5084], ["Si", 0.1667, 1.0, 0.5084], ["Si", 0.3333, 0.3333, 0.5084], ["Si", 0.5, 0.6667, 0.5084], ["Si", 0.5, 0.1667, 0.5084], ["Si", 0.6667, 0.5, 0.5084], ["Si", 0.8333, 0.8333, 0.5084], ["Si", 0.6667, 1.0, 0.5084], ["Si", 0.8333, 0.3333, 0.5084], ["Si", 0.0, 0.6667, 0.5084], ["Si", 0.0, 0.1667, 0.5084], ["C", 0.1667, 0.6667, 0.494], ["C", 0.3333, 0.0, 0.494], ["C", 0.1667, 0.1667, 0.494], ["C", 0.3333, 0.5, 0.494], ["C", 0.5, 0.8333, 0.494], ["C", 0.5, 0.3333, 0.494], ["C", 0.6667, 0.6667, 0.494], ["C", 0.8333, 0.0, 0.494], ["C", 0.6667, 0.1667, 0.494], ["C", 0.8333, 0.5, 0.494], ["C", 0.0, 0.8333, 0.494], ["C", 0.0, 0.3333, 0.494], ["Si", 0.1667, 0.6667, 0.4511], ["Si", 0.3333, 0.0, 0.4511], ["Si", 0.1667, 0.1667, 0.4511], ["Si", 0.3333, 0.5, 0.4511], ["Si", 0.5, 0.8333, 0.4511], ["Si", 0.5, 0.3333, 0.4511], ["Si", 0.6667, 0.6667, 0.4511], ["Si", 0.8333, 0.0, 0.4511], ["Si", 0.6667, 0.1667, 0.4511], ["Si", 0.8333, 0.5, 0.4511], ["Si", 0.0, 0.8333, 0.4511], ["Si", 0.0, 0.3333, 0.4511], ["C", 1.0, 0.5, 0.4369], ["C", 0.1667, 0.8333, 0.4369], ["C", 0.0, 0.0, 0.4369], ["C", 0.1667, 0.3333, 0.4369], ["C", 0.3333, 0.6667, 0.4369], ["C", 0.3333, 0.1667, 0.4369], ["C", 0.5, 0.5, 0.4369], ["C", 0.6667, 0.8333, 0.4369], ["C", 0.5, 1.0, 0.4369], ["C", 0.6667, 0.3333, 0.4369], ["C", 0.8333, 0.6667, 0.4369], ["C", 0.8333, 0.1667, 0.4369], ["Si", 1.0, 0.5, 0.3939], ["Si", 0.1667, 0.8333, 0.3939], ["Si", 0.0, 0.0, 0.3939], ["Si", 0.1667, 0.3333, 0.3939], ["Si", 0.3333, 0.6667, 0.3939], ["Si", 0.3333, 0.1667, 0.3939], ["Si", 0.5, 0.5, 0.3939], ["Si", 0.6667, 0.8333, 0.3939], ["Si", 0.5, 1.0, 0.3939], ["Si", 0.6667, 0.3333, 0.3939], ["Si", 0.8333, 0.6667, 0.3939], ["Si", 0.8333, 0.1667, 0.3939], ["C", 0.1667, 0.6667, 0.3796], ["C", 0.3333, 0.0, 0.3796], ["C", 0.1667, 0.1667, 0.3796], ["C", 0.3333, 0.5, 0.3796], ["C", 0.5, 0.8333, 0.3796], ["C", 0.5, 0.3333, 0.3796], ["C", 0.6667, 0.6667, 0.3796], ["C", 0.8333, 0.0, 0.3796], ["C", 0.6667, 0.1667, 0.3796], ["C", 0.8333, 0.5, 0.3796], ["C", 0.0, 0.8333, 0.3796], ["C", 0.0, 0.3333, 0.3796], ["H", 0.1667, 0.6667, 0.3553], ["H", 0.3333, 0.0, 0.3553], ["H", 0.1667, 0.1667, 0.3553], ["H", 0.3333, 0.5, 0.3553], ["H", 0.5, 0.8333, 0.3553], ["H", 0.5, 0.3333, 0.3553], ["H", 0.6667, 0.6667, 0.3553], ["H", 0.8333, 0.0, 0.3553], ["H", 0.6667, 0.1667, 0.3553], ["H", 0.8333, 0.5, 0.3553], ["H", 0.0, 0.8333, 0.3553], ["H", 0.0, 0.3333, 0.3553], ["Si", 0.9976, 0.4946, 0.0], ["Si", 0.1638, 0.8294, 0.9999], ["Si", 0.9981, 0.9946, 0.0008], ["Si", 0.1674, 0.3274, 0.0009], ["Si", 0.3298, 0.6634, 0.999], ["Si", 0.3312, 0.1624, 0.9998], ["Si", 0.4981, 0.4979, 0.0007], ["Si", 0.6656, 0.8306, 0.9993], ["Si", 0.5018, 0.9979, 0.998], ["Si", 0.6667, 0.331, 0.9999], ["Si", 0.8336, 0.6634, 0.0005], ["Si", 0.8282, 0.1569, 0.0038], ["C", 0.1645, 0.663, 0.0143], ["C", 0.3336, 0.9967, 0.0128], ["C", 0.166, 0.1617, 0.0146], ["C", 0.332, 0.4976, 0.014], ["C", 0.4984, 0.8306, 0.0134], ["C", 0.4988, 0.3311, 0.014], ["C", 0.6652, 0.6637, 0.0139], ["C", 0.8312, 0.9932, 0.0157], ["C", 0.6642, 0.1642, 0.0146], ["C", 0.8323, 0.4964, 0.0142], ["C", 0.9997, 0.8298, 0.015], ["C", 0.9985, 0.3276, 0.0146], ["Si", 0.1663, 0.6661, 0.057], ["Si", 0.3335, 0.9992, 0.0565], ["Si", 0.1666, 0.1655, 0.0573], ["Si", 0.3332, 0.4999, 0.0571], ["Si", 0.4996, 0.8329, 0.0566], ["Si", 0.4998, 0.3332, 0.0571], ["Si", 0.6662, 0.6664, 0.057], ["Si", 0.8326, 0.9979, 0.0578], ["Si", 0.6655, 0.1661, 0.0574], ["Si", 0.8333, 0.4994, 0.0571], ["Si", 0.0001, 0.8327, 0.0574], ["Si", 0.9999, 0.3326, 0.0575], ["C", 0.1667, 0.5, 0.0714], ["C", 0.3333, 0.8333, 0.0714], ["C", 0.1667, 1.0, 0.0714], ["C", 0.3333, 0.3333, 0.0714], ["C", 0.5, 0.6667, 0.0714], ["C", 0.5, 0.1667, 0.0714], ["C", 0.6667, 0.5, 0.0714], ["C", 0.8333, 0.8333, 0.0714], ["C", 0.6667, 1.0, 0.0714], ["C", 0.8333, 0.3333, 0.0714], ["C", 0.0, 0.6667, 0.0714], ["C", 0.0, 0.1667, 0.0714], ["Si", 0.1667, 0.5, 0.1144], ["Si", 0.3333, 0.8333, 0.1144], ["Si", 0.1667, 1.0, 0.1144], ["Si", 0.3333, 0.3333, 0.1144], ["Si", 0.5, 0.6667, 0.1144], ["Si", 0.5, 0.1667, 0.1144], ["Si", 0.6667, 0.5, 0.1144], ["Si", 0.8333, 0.8333, 0.1144], ["Si", 0.6667, 1.0, 0.1144], ["Si", 0.8333, 0.3333, 0.1144], ["Si", 0.0, 0.6667, 0.1144], ["Si", 0.0, 0.1667, 0.1144], ["C", 0.1667, 0.6667, 0.1288], ["C", 0.3333, 0.0, 0.1288], ["C", 0.1667, 0.1667, 0.1288], ["C", 0.3333, 0.5, 0.1288], ["C", 0.5, 0.8333, 0.1288], ["C", 0.5, 0.3333, 0.1288], ["C", 0.6667, 0.6667, 0.1288], ["C", 0.8333, 0.0, 0.1288], ["C", 0.6667, 0.1667, 0.1288], ["C", 0.8333, 0.5, 0.1288], ["C", 0.0, 0.8333, 0.1288], ["C", 0.0, 0.3333, 0.1288], ["Si", 0.1667, 0.6667, 0.1717], ["Si", 0.3333, 0.0, 0.1717], ["Si", 0.1667, 0.1667, 0.1717], ["Si", 0.3333, 0.5, 0.1717], ["Si", 0.5, 0.8333, 0.1717], ["Si", 0.5, 0.3333, 0.1717], ["Si", 0.6667, 0.6667, 0.1717], ["Si", 0.8333, 0.0, 0.1717], ["Si", 0.6667, 0.1667, 0.1717], ["Si", 0.8333, 0.5, 0.1717], ["Si", 0.0, 0.8333, 0.1717], ["Si", 0.0, 0.3333, 0.1717], ["C", 1.0, 0.5, 0.1858], ["C", 0.1667, 0.8333, 0.1858], ["C", 0.0, 0.0, 0.1858], ["C", 0.1667, 0.3333, 0.1858], ["C", 0.3333, 0.6667, 0.1858], ["C", 0.3333, 0.1667, 0.1858], ["C", 0.5, 0.5, 0.1858], ["C", 0.6667, 0.8333, 0.1858], ["C", 0.5, 1.0, 0.1858], ["C", 0.6667, 0.3333, 0.1858], ["C", 0.8333, 0.6667, 0.1858], ["C", 0.8333, 0.1667, 0.1858], ["Si", 1.0, 0.5, 0.2289], ["Si", 0.1667, 0.8333, 0.2289], ["Si", 0.0, 0.0, 0.2289], ["Si", 0.1667, 0.3333, 0.2289], ["Si", 0.3333, 0.6667, 0.2289], ["Si", 0.3333, 0.1667, 0.2289], ["Si", 0.5, 0.5, 0.2289], ["Si", 0.6667, 0.8333, 0.2289], ["Si", 0.5, 1.0, 0.2289], ["Si", 0.6667, 0.3333, 0.2289], ["Si", 0.8333, 0.6667, 0.2289], ["Si", 0.8333, 0.1667, 0.2289], ["C", 0.1667, 0.6667, 0.2432], ["C", 0.3333, 0.0, 0.2432], ["C", 0.1667, 0.1667, 0.2432], ["C", 0.3333, 0.5, 0.2432], ["C", 0.5, 0.8333, 0.2432], ["C", 0.5, 0.3333, 0.2432], ["C", 0.6667, 0.6667, 0.2432], ["C", 0.8333, 0.0, 0.2432], ["C", 0.6667, 0.1667, 0.2432], ["C", 0.8333, 0.5, 0.2432], ["C", 0.0, 0.8333, 0.2432], ["C", 0.0, 0.3333, 0.2432], ["H", 0.1667, 0.6667, 0.2675], ["H", 0.3333, 0.0, 0.2675], ["H", 0.1667, 0.1667, 0.2675], ["H", 0.3333, 0.5, 0.2675], ["H", 0.5, 0.8333, 0.2675], ["H", 0.5, 0.3333, 0.2675], ["H", 0.6667, 0.6667, 0.2675], ["H", 0.8333, 0.0, 0.2675], ["H", 0.6667, 0.1667, 0.2675], ["H", 0.8333, 0.5, 0.2675], ["H", 0.0, 0.8333, 0.2675], ["H", 0.0, 0.3333, 0.2675], ["O", 0.5247, 0.7777, 0.8415], ["O", 0.1715, 0.1928, 0.886], ["O", 0.7929, 0.8246, 0.852], ["Hf", 0.9675, 0.8813, 0.7476], ["Hf", 0.493, 0.8552, 0.6892], ["Hf", 0.0978, 0.6855, 0.693], ["N", 0.8189, 0.8863, 0.7915], ["N", 0.2241, 0.4877, 0.7323], ["Hf", 0.6729, 0.0099, 0.9318], ["Hf", 0.6427, 0.1979, 0.8145], ["Hf", 0.8447, 0.3495, 0.6868], ["O", 0.2647, 0.323, 0.8324], ["N", 0.3243, 0.6603, 0.9596], ["O", 0.1411, 0.0294, 0.7774], ["N", 0.6315, 0.9842, 0.7215], ["O", 0.8545, 0.9996, 0.911], ["O", 0.9604, 0.5768, 0.898], ["O", 0.1709, 0.3426, 0.6597], ["N", 0.0633, 0.833, 0.7146], ["Hf", 0.5094, 0.3169, 0.6908], ["Hf", 0.3294, 0.1486, 0.8655], ["N", 0.9279, 0.119, 0.8419], ["N", 0.0044, 0.5139, 0.6614], ["Hf", 0.6692, 0.8768, 0.7592], ["Hf", 0.9769, 0.0086, 0.875], ["Hf", 0.8675, 0.0486, 0.6958], ["O", 0.4963, 0.9947, 0.6594], ["N", 0.6669, 0.831, 0.9594], ["O", 0.3103, 0.9057, 0.7739], ["O", 0.6579, 0.3312, 0.9625], ["N", 0.9616, 0.6685, 0.8335], ["N", 0.7904, 0.8485, 0.7223], ["Hf", 0.4624, 0.3915, 0.8119], ["Hf", 0.9883, 0.3029, 0.9449], ["Hf", 0.4913, 0.671, 0.9353], ["O", 0.8309, 0.1733, 0.6608], ["O", 0.5012, 0.6706, 0.707], ["N", 0.6781, 0.0447, 0.7869], ["Hf", 0.319, 0.4976, 0.6854], ["Hf", 0.8944, 0.383, 0.883], ["O", 0.5251, 0.0069, 0.961], ["O", 0.8229, 0.1403, 0.9664], ["O", 0.836, 0.6686, 0.9637], ["O", 0.1707, 0.8505, 0.6594], ["N", 0.0576, 0.2686, 0.7783], ["Hf", 0.1804, 0.2771, 0.7435], ["O", 0.3893, 0.5343, 0.89], ["O", 0.3399, 0.1733, 0.9624], ["O", 0.3297, 0.9833, 0.8826], ["Hf", 0.5957, 0.6802, 0.8718], ["N", 0.0005, 0.4823, 0.961], ["N", 0.5421, 0.8369, 0.903], ["O", 0.8336, 0.6716, 0.66], ["O", 0.4686, 0.2879, 0.8968], ["Hf", 0.3572, 0.1139, 0.7618], ["O", 0.3421, 0.1706, 0.6598], ["Hf", 0.4956, 0.5268, 0.7473], ["N", 0.4821, 0.696, 0.769], ["O", 0.2363, 0.7207, 0.8954], ["N", 0.9007, 0.2388, 0.7208], ["Hf", 0.0767, 0.1438, 0.81], ["Hf", 0.1553, 0.664, 0.9385], ["O", 0.4927, 0.4959, 0.9617], ["O", 0.5618, 0.2075, 0.771], ["Hf", 0.4973, 0.3263, 0.9403], ["O", 0.6661, 0.8464, 0.6618], ["O", 0.5997, 0.0476, 0.8468], ["O", 0.9543, 0.5172, 0.7192], ["Hf", 0.855, 0.8236, 0.9364], ["Hf", 0.0173, 0.4242, 0.7528], ["O", 0.0729, 0.4506, 0.8502], ["O", 0.1609, 0.3173, 0.9637], ["O", 0.3517, 0.1226, 0.7175], ["O", 0.9507, 0.7372, 0.7788], ["Hf", 0.0926, 0.7691, 0.8733], ["N", 0.1248, 0.6022, 0.7826], ["N", 0.4585, 0.2125, 0.8256], ["O", 0.0603, 0.0863, 0.72], ["O", 0.8393, 0.3538, 0.783], ["O", 0.6708, 0.6624, 0.9119], ["O", 0.3611, 0.3645, 0.7112], ["O", 0.6382, 0.5158, 0.7167], ["Hf", 0.2056, 0.3889, 0.8721], ["O", 0.3, 0.7711, 0.7129], ["O", 0.9983, 0.8531, 0.9004], ["N", 0.9945, 0.0109, 0.6632], ["O", 0.0715, 0.3839, 0.9044], ["Hf", 0.7252, 0.9613, 0.8265], ["O", 0.6328, 0.5444, 0.783], ["Hf", 0.161, 0.0121, 0.6871], ["Hf", 0.7035, 0.1703, 0.7459], ["Hf", 0.9777, 0.4975, 0.8166], ["O", 0.6706, 0.3398, 0.6588], ["O", 0.9877, 0.9819, 0.9642], ["Hf", 0.6916, 0.6805, 0.6879], ["O", 0.6554, 0.2745, 0.7128], ["O", 0.7885, 0.2233, 0.9124], ["O", 0.3386, 0.6728, 0.6593], ["O", 0.1576, 0.8175, 0.9625], ["O", 0.7884, 0.3529, 0.8429], ["O", 0.2501, 0.7983, 0.8377], ["N", 0.5053, 0.4992, 0.6627], ["Hf", 0.4239, 0.8647, 0.8683], ["Hf", 0.1403, 0.8434, 0.8065], ["N", 0.3622, 0.3219, 0.7693], ["Hf", 0.7927, 0.6964, 0.8119], ["Hf", 0.3077, 0.7145, 0.7581], ["N", 0.1218, 0.9821, 0.8409], ["O", 0.6071, 0.5496, 0.8405]]}, "definitions": "The barrier for holes is the channel's valence edge less the insulator's, and that for electrons is the insulator's conduction edge less the channel's. By our own rule, the glass's valence edge passes over one filled level for every 20 anions, which in oxides usually puts it 0.2 to 0.7 eV under the highest, and with nitrogen can put it further. Its conduction edge passes over up to as many empty levels that are spread over fewer than ten atoms.", "run_times": ["r²SCAN and HSE06 on the channel's crystal (8 atoms): 8 s on 16 vCPUs (Intel Xeon).", "melt, quench and vibrations of the glass with PET-MAD, 6 runs (104 atoms): 945 to 2,884 s each on 4 vCPUs (AMD EPYC, Intel Xeon).", "r²SCAN relaxation of the glass in the DFT code, 6 runs (104 atoms): 218 to 362 s each on 16 vCPUs (AMD EPYC, Intel Xeon).", "levels of the glass in the DFT code, once with HSE06 and twice with dielectric-dependent PBE0, 6 runs (104 atoms): 527 to 971 s each on 16 vCPUs (AMD EPYC, Intel Xeon).", "melt and quench of the insulator on the channel with PET-MAD, 10 runs (277 atoms): 657 to 1,620 s each on 16 vCPUs (AMD EPYC, Intel Xeon).", "r²SCAN relaxation of the stack in the DFT code, 10 runs (373 atoms): 252 to 827 s each on 16 vCPUs (AMD EPYC, Intel Xeon)."]}